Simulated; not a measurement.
{"formula": "HgCr2Se4", "space_group": "Fd-3m", "property": "relaxed structure and ground state", "method": {"name": "rev-vdW-DF2", "program": "VASP 6.6.1", "in_general": "The crystal is relaxed with density functional theory in VASP, a plane-wave PAW code, using rev-vdW-DF2, a nonlocal van der Waals functional, with spin. DFT starts from a learned potential's guess (PET-MAD or PET-OMat) where that lies near the starting structure, and from the starting structure too where the guess goes far. A few collinear magnetic orders are tried wherever a moment survives, and the relaxation keeps the starting symmetry unless such an order lowers it. All this is at 0 K, for perfectly ordered crystals, without zero-point energy, spin–orbit coupling or a Hubbard U. VASP gives the energies, forces and stresses, and our own optimiser moves the atoms and the cell, with the stress corrected for the finite cutoff.", "caveats": ["This functional's exchange is a GGA's, which makes a magnetic insulator's gap far too narrow, or closes it. In our test rev-vdW-DF2 gave NiCl₂ 1.0 eV, where HSE06 gave 4.2.", "The ground state's runs didn't search the filling of the open d or f shell, so a state of lower energy, perhaps with a gap, may have been missed."]}, "notes": ["This functional's exchange is a GGA's, which makes a magnetic insulator's gap far too narrow, or closes it. In our test rev-vdW-DF2 gave NiCl₂ 1.0 eV, where HSE06 gave 4.2."], "values": {"volume_Å3_per_atom": 22.61, "density_g_per_cm3": 6.51, "formation_energy_eV_per_atom": -0.415, "band_gap_eV": 0.0, "magnetic_order": "ferromagnetic", "net_spin_moment_μB_per_formula_unit": 6.0, "largest_atomic_spin_moment_μB": 2.84}, "structure": {"origin_choice": 2, "cell": {"a": 10.818}, "sites": [["Hg", "8a", 0.125, 0.125, 0.125], ["Cr", "16d", 0.5, 0.5, 0.5], ["Se", "32e", 0.2661, 0.2661, 0.2661]], "relaxed_in": "rev-vdW-DF2", "starting_structure": "a calculated one from the Materials Project", "before_relaxation": {"space_group": "Fd-3m", "origin_choice": 2, "cell": {"a": 10.838}, "sites": [["Hg", "8a", 0.125, 0.125, 0.125], ["Cr", "16d", 0.5, 0.5, 0.5], ["Se", "32e", 0.2655, 0.2655, 0.2655]]}}, "notes_on_the_results": {"notes": ["Relaxed HgCr₂Se₄: space group Fd-3m, 14 atoms in the primitive cell, 22.61 Å³ per atom, 6.51 g/cm³", "Neighbours: Hg has 4 Se at 2.64 Å [HgSe₄ tetrahedron]. Cr has 6 Se at 2.54 Å [CrSe₆ octahedron, angles 82 to 98°]. Se has 3 Cr at 2.54 Å and 1 Hg at 2.64 Å. The shortest Cr–Cr distance is 3.82 Å.", "Formation energy: −0.415 eV per atom, from β-Hg (space group I4/mmm; rev-vdW-DF2 puts this form 18 meV per atom lower than α-Hg), antiferromagnetic bcc Cr (space group Im-3m) and trigonal Se (space group P3_121).", "Magnetism: ferromagnetic, with a net moment of 6.00 μB per formula unit (μ₀M = 0.442 T). The moments within atomic spheres, whose radii are about 0.4 of each atom's shortest bond and so grow with it, are Cr 2.84, Se −0.08 μB.", "This is the lowest state found from six collinear starts. On the structure relaxed from parallel spins, rougher runs with fewer k-points give the states these energies in meV per Cr, by the share of Cr–Cr pairs that are opposed: parallel, 0; 1/4 at 3.82 Å and half at 6.62 Å, +15.1; 1/3 at 3.82 Å and 2/3 at 6.62 Å, +18.1; 2/3 at 3.82 Å and 1/3 at 6.62 Å, +51. With each relaxed and with the full k-points, the best other state lies 14.5 meV per Cr higher. The gap depends on that small lead: on the k-points of the final runs in rev-vdW-DF2, the opposed order at +14.5 meV per Cr has a gap of about 0.3 eV, where this one has none. The list leaves out further states, from +63 up.", "Band gap (rev-vdW-DF2): none, as the valence and conduction bands overlap, by at least 0.05 eV. The density of states at the Fermi level, averaged over about 0.1 eV, is 0.03 per eV per atom. Its spin polarisation is 56%, in favour of the majority spin. It only just counts as a half-metal: the majority spin has a gap of 0.34 eV, with the Fermi level 0.12 eV above the gap's lower edge. But the average reaches an edge of that gap, so the polarisation isn't a half-metal's 100% in the other spin, and the crystal may only be near one."]}, "run_times": {"this_calculation": ["VASP, rev-vdW-DF2 single point, 7 runs (14 atoms): from 54 s (5×5×5 k-mesh, light settings) to 5.1 min (6×6×6 k-mesh, spin-polarised) on 16 vCPUs (AMD EPYC), summing to 18 min.", "VASP, rev-vdW-DF2 single point, 4 runs (28 atoms, spin-polarised): from 4.2 min (64 k-points, light settings) to 14 min (108 k-points) on 32 vCPUs, summing to 31 min.", "The learned potential PET-OMat, finite-difference Hessian to precondition DFT's relaxation, 2 runs: 7 s (14 atoms) and 17 s (28 atoms) on 4 vCPUs (AMD EPYC).", "VASP, rev-vdW-DF2 relaxation (14 atoms, 4×4×4 k-mesh, spin-polarised, 3 steps): 10 min on 16 vCPUs (Intel Xeon).", "VASP, rev-vdW-DF2 relaxation (28 atoms, 25 k-points, spin-polarised, 3 steps): 22 min on 32 vCPUs (AMD EPYC).", "VASP, rev-vdW-DF2 single point with band energies (14 atoms, 6×6×6 k-mesh, bands at 119 k-points, spin-polarised): 25 min on 16 vCPUs (AMD EPYC).", "Together these used 42 vCPU-hours."]}}